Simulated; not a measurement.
{"formula": "Bi2MgMnSe4Br2", "space_group": "C2/m", "property": "relaxed structure and formation energy", "method": {"name": "r²SCAN+rVV10", "program": "dft"}, "notes": ["A learned potential took the relaxation's first steps, and DFT finished it. No distortion of lower symmetry was looked for, except any that an order of spins or orbitals brings, so the crystal may be unstable against one.", "The values with spin–orbit coupling rest on a further run, with no atom moved and the spins started along c. All the others leave it out. In our tests on four compounds of Pb, formation energies lay 0.12 eV per atom below measured enthalpies on average without the coupling, and 0.03 below with it.", "The hull is built from a list of measured and predicted phases of these elements, in the same method. Most of those were relaxed by a learned potential and then loosely by DFT, which in a few left the potential's cell as it was.", "In our tests the cohesive energies of 22 transition metals missed by 0.4 eV per atom on average, and a compound carries its elements' errors in proportion.", "Without spin–orbit coupling, which lowers free atoms of Tl, Pb, Bi and Po, the cohesive energy is too high.", "A label such as Se1 counts that element's sites, in the structure's order.", "Our list of phases has no other structure of this formula, so none was compared.", "A non-collinear magnetic order, of which none was calculated, may be lower.", "Its gap is called direct or indirect in the zone of the magnetic cell, which is twice as large as the crystal's primitive cell and folds its bands.", "Without spin–orbit coupling, the gap in r²SCAN+rVV10 of a compound of Pb, Bi or Po can be far wider than the real one, as it is in PbTe and Bi₂Te₃.", "With spin–orbit coupling a gap in r²SCAN+rVV10 is usually too narrow, so it needn't be nearer the real one than the gap without.", "r²SCAN+rVV10 can choose the wrong magnetic order, or give one to a crystal that really has none."], "caution": "Some of these results are doubtful; see the notes after them.", "values": {"formation_energy_eV_per_atom": -0.912, "energy_above_hull_meV_per_atom": 7, "cohesive_energy_eV_per_atom": 3.33, "band_gap_eV": 1.4, "gap_is_direct": false, "least_direct_gap_eV": 1.44, "density_g_per_cm3": 6.24, "volume_Å3_per_atom": 25.9, "magnetic_order": "antiferromagnetic", "kind_of_order_is_decided_in_this_method": true, "net_moment_μB_per_formula_unit": 0.0, "formation_energy_with_spin_orbit_eV_per_atom": -0.861, "band_gap_with_spin_orbit_eV": 0.92, "dimensions_of_bonding": 3, "is_polar": false, "nearest_neighbours_Å": {"Mn–Se": 2.61, "Mg–Se": 2.69, "Mg–Br": 2.71, "Bi–Se": 2.73}, "neighbours": {"Bi": "5 Se (1 at 2.73, 2 at 2.81 and 2 at 3.11 Å)", "Mg": "2 Se at 2.69 Å and 4 Br at 2.71 Å [MgSe₂Br₄ octahedron, angles 85 to 95°]", "Mn": "6 Se (2 at 2.61 and 4 at 2.73 Å) [MnSe₆ octahedron, angles 86 to 94°]", "Se1": "1 Mn at 2.61 Å, 1 Mg at 2.69 Å and 2 Bi at 2.81 Å", "Se2": "3 Bi (1 at 2.73 and 2 at 3.11 Å) and 2 Mn at 2.73 Å", "Br": "2 Mg at 2.71 Å (95° apart)"}, "shortest_distances_of_other_pairs_Å": {"Bi–Mn": 3.98}, "lowest_mixture_of_other_formulas": [{"formula": "Bi2Se3", "space_group": "R-3m", "share_of_atoms": 0.5, "formation_energy_eV_per_atom": -0.439, "structure_is_from": "the Materials Project"}, {"formula": "MgBr2", "space_group": "P-3m1", "share_of_atoms": 0.3, "formation_energy_eV_per_atom": -1.71, "structure_is_from": "the Materials Project"}, {"formula": "MnSe", "space_group": "P6_3/mmc", "share_of_atoms": 0.2, "formation_energy_eV_per_atom": -0.93, "structure_is_from": "the Materials Project"}], "energy_above_that_mixture_meV_per_atom": 7}, "structure": {"cell": {"a": 13.01, "b": 4.014, "c": 9.921, "beta": 90.58}, "sites": [["Bi", "4i", 0.2821, 0, 0.3016], ["Mg", "2a", 0, 0, 0], ["Mn", "2c", 0, 0, 0.5], ["Se", "4i", 0.0722, 0, 0.747], ["Se", "4i", 0.3641, 0, 0.5559], ["Br", "4i", 0.3683, 0, 0.9343]], "relaxed_in": "r²SCAN+rVV10", "before_relaxation": {"source": "a calculated one from the Open Quantum Materials Database", "space_group": "C2/m", "cell": {"a": 13.217, "b": 4.048, "c": 10.019, "beta": 90.02}, "sites": [["Bi", "4i", 0.2839, 0, 0.3032], ["Mg", "2a", 0, 0, 0], ["Mn", "2c", 0, 0, 0.5], ["Se", "4i", 0.0705, 0, 0.7439], ["Se", "4i", 0.3649, 0, 0.5562], ["Br", "4i", 0.3699, 0, 0.938]]}}, "notes_on_the_results": {"notes": ["Through its 5 Se, Bi shares edges with 4 Bi and 3 Mn, and corners with 2 Mg and 2 Mn. Through its 2 Se and 4 Br, Mg shares edges with 2 Mg, and corners with 4 Bi and 2 Mn. Through its 6 Se, Mn shares edges with 6 Bi and 2 Mn, and corners with 4 Bi and 2 Mg.", "The formation energy is relative to rhombohedral Bi, hcp Mg, antiferromagnetic δ-Mn (lower in r²SCAN+rVV10 than its usual form), trigonal Se and solid Br₂.", "In rougher runs, whose k-points may differ, another magnetic order lies only 1.1 meV per Mn above the one that is given, and has a gap in r²SCAN+rVV10 that is about 0.3 eV wider.", "Its band edges weren't searched for again with spin–orbit coupling, so its gap with that may be too wide."], "on_the_method": {"known_error": "On compounds with a large volume per atom in our tests, it missed measured formation enthalpies by 0.06 eV per atom and volumes by 1.7% on average. Its competing phases and elements may have used any of our builds. Put on one zero, their energies agreed within 0.13 meV per atom in nine of ten, but about one magnetic run in fifty ended in another state."}}, "run_times": {"relaxation_and_ground_state": ["The learned potential PET-OMat, first guess at the structure, which DFT may not use (10 atoms): 8 s on 4 vCPUs (Intel Xeon).", "r²SCAN+rVV10 single point, 8 runs (spin-polarised): from 13 s (10 atoms, 24 k-points, light settings) to 29 s (20 atoms, 15 k-points, light settings) on 4 vCPUs (Intel Xeon), summing to 2.5 min.", "r²SCAN+rVV10 single point, 5 runs (spin-polarised): from 7 s (10 atoms, 192 k-points) to 32 s (20 atoms, 96 k-points) on 16 vCPUs, summing to 74 s.", "r²SCAN+rVV10 relaxation (10 atoms, 40 k-points, spin-polarised, 7 steps): 13 s on 16 vCPUs (Intel Xeon).", "r²SCAN+rVV10 single point with band energies, 4 runs (20 atoms, spin-polarised): from 16 s (96 k-points, bands at 15 k-points) to 76 s (96 k-points, bands at 93 k-points) on 16 vCPUs, summing to 2.8 min.", "r²SCAN+rVV10+SOC single point with band energies (20 atoms, 18 k-points, bands at 13 k-points): 60 s on 16 vCPUs (Intel Xeon).", "Together these used 94 vCPU-minutes."]}}